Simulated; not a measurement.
{"formula": "C16H14N4O", "space_group": "P2_1", "property": "spin–orbit splittings at the band edges", "method": {"name": "r²SCAN with spin–orbit coupling", "program": "dft", "known_error": "In our tests on 11 semiconductors with no atom heavier than tellurium, r²SCAN's split-off energies were typically 5% under the measured ones (in Carrier and Wei, arXiv:cond-mat/0403409), while its gaps are usually too narrow, and its spin splittings have had only one test against measurement (Sakano et al., arXiv:1205.3005)."}, "notes": ["The bands, and so the gap, were made self-consistent with spin–orbit coupling, with no atom moved.", "Coordinates of k are in the reciprocal axes of the conventional cell.", "The remaining notes are on the crystal's structure and ground state.", "In a crystal of molecules, the gap in r²SCAN+rVV10 was typically 35 to 45% narrower than by G₀W₀ in our tests."], "structure": {"cell": {"a": 9.132, "b": 7.475, "c": 9.751, "beta": 95.36}, "sites": [["C", "2a", 0.0458, 0, 0.4648], ["C", "2a", 0.0771, 0.1585, 0.8802], ["C", "2a", 0.1048, 0.0922, 0.3609], ["C", "2a", 0.1132, 0.2665, 0.9949], ["C", "2a", 0.1369, 0.929, 0.7085], ["C", "2a", 0.1743, 0.7461, 0.132], ["C", "2a", 0.1825, 0.0424, 0.8331], ["C", "2a", 0.2342, 0.1702, 0.4241], ["C", "2a", 0.2546, 0.2587, 0.0618], ["C", "2a", 0.3107, 0.7087, 0.2144], ["C", "2a", 0.3125, 0.5135, 0.7573], ["C", "2a", 0.3172, 0.7263, 0.6012], ["C", "2a", 0.3215, 0.034, 0.9033], ["C", "2a", 0.3588, 0.1422, 0.0174], ["C", "2a", 0.3744, 0.56, 0.6357], ["C", "2a", 0.4266, 0.6776, 0.2793], ["H", "2a", 0.0529, 0.4204, 0.5342], ["H", "2a", 0.0238, 0.8839, 0.7132], ["H", "2a", 0.0331, 0.3574, 0.0312], ["H", "2a", 0.0584, 0.1025, 0.2555], ["H", "2a", 0.1536, 0.8905, 0.1295], ["H", "2a", 0.1799, 0.6995, 0.0258], ["H", "2a", 0.2828, 0.3465, 0.1489], ["H", "2a", 0.3131, 0.2549, 0.3794], ["H", "2a", 0.3285, 0.3932, 0.8181], ["H", "2a", 0.3304, 0.8121, 0.5145], ["H", "2a", 0.4017, 0.9416, 0.8686], ["H", "2a", 0.4498, 0.4838, 0.5805], ["H", "2a", 0.4683, 0.1348, 0.0705], ["H", "2a", 0.4679, 0.1538, 0.665], ["O", "2a", 0.0571, 0.6549, 0.1926], ["N", "2a", 0.1376, 0.0269, 0.5806], ["N", "2a", 0.2233, 0.6415, 0.7961], ["N", "2a", 0.2285, 0.7701, 0.6999], ["N", "2a", 0.2546, 0.1294, 0.5572]], "relaxed_in": "r²SCAN+rVV10", "starting_structure": "a measured one from the Crystallography Open Database"}, "values": {"r²SCAN_gap_without_the_coupling_eV": 4.12, "r²SCAN_gap_with_the_coupling_eV": 4.12, "valence_top_at": "zone-boundary point k = (0, 0, 0.5)", "conduction_bottom_at": "zone-boundary point k = (0.5, 0, 0)", "valence_spin_splitting_meV": 0, "valence_spin_splitting_coefficient_α_eV_Å": "under 0.05", "conduction_spin_splitting_meV": 0, "conduction_spin_splitting_coefficient_α_eV_Å": "under 0.05"}, "ground_state": {"method": "r²SCAN+rVV10", "program": "dft", "energy_above_hull_meV_per_atom": 327, "magnetic_order": "none"}, "notes_on_the_results": {"notes": ["Without the coupling, neither edge is a threefold level that lies clear of the other bands, so no split-off energy is given.", "Spins at the valence edge: the band's two branches lie within 1 meV of each other. Near the zone-boundary point k = (0, 0, 0.5) they have no splitting that is linear in k, or one with a coefficient under 0.05 eV Å.", "Spins at the conduction edge: the band's two branches lie within 1 meV of each other. Near the zone-boundary point k = (0.5, 0, 0) they have no splitting that is linear in k, or one with a coefficient under 0.05 eV Å."]}, "run_times": {"this_property": ["r²SCAN single point, 2 runs (70 atoms): 8 s (18 k-points) and 28 s (75 k-points) on 16 vCPUs.", "r²SCAN single point with band energies, 3 runs (70 atoms, 18 k-points): from 24 s (bands at 70 k-points) to 31 s (bands at 22 k-points) on 16 vCPUs, summing to 82 s.", "r²SCAN+SOC single point with band energies (70 atoms, 18 k-points, with a search for the band edges over many further k-points): 1.9 min on 16 vCPUs (AMD EPYC).", "Together these used 63 vCPU-minutes."]}}